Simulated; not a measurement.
{"formula": "CdTe", "space_group": "P6_3mc", "property": "thermal expansion", "method": {"name": "the quasi-harmonic approximation to first order (Grüneisen's relation), by finite displacements in r²SCAN+rVV10", "program": "The DFT code for the forces and stresses, with our own scripts for the phonons and their sums", "known_error": "In our test of r²SCAN on 31 insulators without moments, mostly simple and all bonded in three dimensions, the mean coefficient near 300 K was typically 9% from the measured one, and nine in ten were within 20%, while the seven whose axes were compared, all uniaxial, were typically 1 × 10⁻⁶/K off along an axis and 4 at worst, which a crystal that expands more may exceed."}, "notes": ["The phonons are frozen waves at 14 special wavevectors, in supercells of up to 24 atoms, with the crystal pulled and pushed by up to 0.8%.", "The modes and the stiffness are kept as at 0 K, so above 300 K a real crystal's coefficient usually rises further than these do.", "The full quasi-harmonic approximation, which lets the crystal soften as it swells and here, as a simplification, takes each frequency as a straight line in the strain, tends to overshoot in insulators.", "The listed modes are at the volume of 0 K, and their Grüneisen parameters are for pressure from all sides. A single mode's is less sure than a group's, above all at a low frequency.", "Left out are defects, melting and other changes of phase, and any anharmonicity beyond the modes' shift with strain.", "A mean coefficient is over the directions, and at one temperature unless a range is named. The bulk moduli are Reuss's bound. Those at 0 and 300 K are the static lattice's at those temperatures' volumes, so they have only the softening that comes from swelling. The modes are grouped by frequency, and their Grüneisen parameters are weighted by heat capacity. Those, the thermal pressures and any compliances are at the volume of 0 K with zero-point motion, and the mean coefficient is the thermal pressure over three times the modulus there.", "Wavevectors q are in the reciprocal axes of the conventional cell.", "The values leave out spin–orbit coupling.", "The remaining notes are on the crystal's structure and ground state.", "The gap in r²SCAN+rVV10 is typically 20 to 30% too narrow, by our tests.", "With spin–orbit coupling a gap in r²SCAN+rVV10 is usually too narrow, so it needn't be nearer the real one than the gap without."], "structure": {"cell": {"a": 4.605, "c": 7.55}, "sites": [["Cd", "2b", "1/3", "2/3", 0], ["Te", "2b", "1/3", "2/3", 0.3742]], "relaxed_in": "r²SCAN+rVV10", "starting_structure": "a calculated one from the Materials Project"}, "values": {"mean_linear_expansion_at_300_K_1e-6_per_K": 4.5, "expansion_by_axis_at_300_K_1e-6_per_K": {"a": 4.7, "b": 4.7, "c": 4.3}, "thermal_pressure_by_axis_at_300_K_MPa_per_K": {"a": 0.57, "b": 0.57, "c": 0.58}, "compliances_at_0_K_per_TPa": {"S11 + S12": 13.8, "S13": -5.57, "S33": 18.5}, "mean_linear_expansion_by_temperature_1e-6_per_K": {"100 K": 2.2, "200 K": 4.1, "300 K": 4.5, "400 K": 4.7, "500 K": 4.8, "700 K": 4.8, "1000 K": 4.9, "1300 K": 4.9}, "mean_linear_expansion_from_300_to_1000_K_1e-6_per_K": 4.8, "fully_quasi_harmonic_expansion_at_300_K_1e-6_per_K": 4.8, "mean_gruneisen_parameter_at_300_K": 0.49, "mean_frequency_by_third_of_the_modes_cm-1": {"lowest": 36, "middle": 117, "highest": 149}, "gruneisen_parameter_by_third_of_the_modes": {"lowest": -1.7, "middle": 1.4, "highest": 1.8}, "part_of_mean_expansion_by_third_of_the_modes_1e-6_per_K": {"lowest": -5.4, "middle": 4.4, "highest": 5.6}, "thermal_pressure_at_300_K_MPa_per_K": 0.57, "zero_point_swelling_percent_of_volume": 0.26, "volume_at_300_K_Å3_per_atom": 34.82, "density_at_300_K_g_per_cm3": 5.72, "static_bulk_modulus_GPa": 42, "bulk_modulus_at_0_K_GPa": 42, "bulk_modulus_at_300_K_GPa": 42, "heat_capacity_at_constant_pressure_at_300_K_J_per_K_mol_atoms": 24.4, "specific_heat_at_300_K_J_per_g_K": 0.203, "calculated_wavevectors": [{"at": "q = (0, 0, 1/6)", "percent_of_zone": 1.9, "modes_as_cm-1_and_gruneisen_parameter": [[10, -1.2], [10, -1.2], [26, 1.3], [26, -3.4], [26, -3.4], [102, 0.8], [141, 2.0], [141, 2.0], [141, 1.8], [141, 1.8], [148, 1.7], [165, 1.3]]}, {"at": "A", "percent_of_zone": 0.9, "modes_as_cm-1_and_gruneisen_parameter": [[23, -2.0], [23, -2.0], [23, -2.0], [23, -2.0], [72, 1.1], [72, 1.1], [141, 1.9], [141, 1.9], [141, 1.9], [141, 1.9], [158, 1.4], [158, 1.4]]}, {"at": "q = (1/6, 0, 1/6)", "percent_of_zone": 11.1, "modes_as_cm-1_and_gruneisen_parameter": [[20, -1.5], [23, -1.0], [31, -2.6], [42, -0.8], [49, 1.1], [99, 1.0], [140, 1.8], [141, 1.9], [142, 1.8], [142, 1.9], [150, 1.8], [162, 1.2]]}, {"at": "q = (1/6, 0, 1/2)", "percent_of_zone": 5.6, "modes_as_cm-1_and_gruneisen_parameter": [[29, -1.7], [29, -1.7], [38, -0.6], [38, -0.6], [75, 1.2], [75, 1.2], [141, 1.9], [141, 1.9], [143, 1.9], [143, 1.9], [157, 1.4], [157, 1.4]]}, {"at": "q = (1/3, 0, 1/6)", "percent_of_zone": 11.1, "modes_as_cm-1_and_gruneisen_parameter": [[27, -2.7], [32, -1.5], [34, -3.2], [48, -1.0], [83, 1.1], [110, 1.2], [133, 1.6], [143, 1.9], [143, 2.0], [145, 2.0], [152, 1.8], [156, 1.6]]}, {"at": "q = (1/3, 0, 1/2)", "percent_of_zone": 5.6, "modes_as_cm-1_and_gruneisen_parameter": [[33, -2.4], [33, -2.4], [37, -1.7], [37, -1.7], [97, 1.1], [97, 1.1], [143, 2.0], [143, 2.0], [144, 1.8], [144, 1.8], [151, 1.6], [151, 1.6]]}, {"at": "q = (1/2, 0, 1/6)", "percent_of_zone": 5.6, "modes_as_cm-1_and_gruneisen_parameter": [[28, -3.4], [32, -4.0], [39, -1.1], [44, -1.5], [100, 0.8], [117, 1.3], [131, 1.4], [143, 1.8], [144, 2.0], [146, 2.1], [148, 1.8], [153, 2.0]]}, {"at": "L", "percent_of_zone": 2.8, "modes_as_cm-1_and_gruneisen_parameter": [[33, -2.9], [33, -2.9], [33, -3.1], [33, -3.1], [112, 0.9], [112, 0.9], [141, 1.6], [141, 1.6], [145, 2.0], [145, 2.0], [148, 1.9], [148, 1.9]]}, {"at": "q = (1/6, 1/6, 1/6)", "percent_of_zone": 11.1, "modes_as_cm-1_and_gruneisen_parameter": [[29, -1.6], [34, -0.8], [39, -1.8], [48, -1.0], [72, 1.1], [104, 1.2], [134, 1.6], [142, 2.0], [144, 1.9], [145, 2.0], [153, 1.9], [157, 1.3]]}, {"at": "q = (1/6, 1/6, 1/2)", "percent_of_zone": 5.6, "modes_as_cm-1_and_gruneisen_parameter": [[37, -1.4], [37, -1.4], [39, -1.2], [39, -1.2], [89, 1.2], [89, 1.2], [142, 1.9], [142, 1.9], [145, 2.0], [145, 2.0], [153, 1.5], [153, 1.5]]}, {"at": "q = (1/3, 1/6, 1/6)", "percent_of_zone": 22.2, "modes_as_cm-1_and_gruneisen_parameter": [[37, -1.4], [40, -1.3], [42, -1.8], [46, -1.2], [94, 1.1], [114, 1.3], [127, 1.5], [141, 1.8], [146, 1.9], [148, 2.0], [150, 1.9], [153, 1.9]]}, {"at": "q = (1/3, 1/6, 1/2)", "percent_of_zone": 11.1, "modes_as_cm-1_and_gruneisen_parameter": [[32, -3.0], [32, -3.0], [43, -1.3], [43, -1.3], [107, 1.1], [107, 1.1], [139, 1.6], [139, 1.6], [146, 2.0], [146, 2.0], [150, 1.9], [150, 1.9]]}, {"at": "q = (1/3, 1/3, 1/6)", "percent_of_zone": 3.7, "modes_as_cm-1_and_gruneisen_parameter": [[42, -1.3], [42, -1.3], [47, -1.4], [48, -0.8], [106, 1.3], [106, 1.3], [131, 1.5], [131, 1.5], [148, 2.0], [148, 2.0], [151, 1.9], [154, 2.0]]}, {"at": "H", "percent_of_zone": 1.9, "modes_as_cm-1_and_gruneisen_parameter": [[30, -3.7], [30, -3.7], [49, -0.9], [49, -0.9], [113, 1.0], [113, 1.0], [133, 1.6], [133, 1.6], [145, 2.1], [145, 2.1], [152, 1.9], [152, 1.9]]}]}, "measured": ["Measured on CdTe (F-43m): Grüneisen parameter -0.85 (limit T to 0 K, from thermal data).", "Measured on CdTe (phase not stated): bulk modulus 42.4 GPa (298 K, adiabatic, from measured elastic constants).", "Measured on CdTe (F-43m): bulk modulus 42.9 GPa.", "Measured on CdTe (cubic ZnS type, F-43m): bulk modulus 42 GPa (mean cation polyhedral modulus, equals crystal's by symmetry).", "Measured: density 5.9 g/cm³ (wurtzite, 300 K).", "Measured on CdTe (F-43m): heat capacity 50.05 J/(mol K) (298.15 K).", "Measured on CdTe (F-43m): heat capacity 50.21 J/(mol K) (298.15 K).", "Measured on CdTe (zincblende, F-43m): heat capacity 50 J/(mol K) (single crystal, 298 K).", "Measured on CdTe (F-43m): linear thermal expansion coefficient 4.9 10⁻⁶/K (300 K).", "Measured on CdTe (F-43m): linear thermal expansion coefficient 5 10⁻⁶/K (298 K, approximate value).", "Measured on CdTe (zincblende, F-43m): linear thermal expansion coefficient 5.1 10⁻⁶/K (300 K).", "Measured on CdTe (cubic, F-43m): linear thermal expansion coefficient 5 10⁻⁶/K.", "Measured on CdTe (zincblende, F-43m): linear thermal expansion coefficient 4.9 10⁻⁶/K (average).", "Measured on CdTe (zincblende, F-43m): linear thermal expansion coefficient 4.8 10⁻⁶/K.", "Measured on CdTe (F-43m): volume 34.01 Å³/atom (diffraction)."], "ground_state": {"method": "r²SCAN+rVV10", "program": "dft", "energy_above_hull_meV_per_atom": 0, "magnetic_order": "none"}, "notes_on_the_results": {"notes": ["As a check, a set that samples the zone more coarsely (8 special wavevectors, in supercells of up to 24 atoms) gives a mean coefficient of 4.8 × 10⁻⁶/K and a mean Grüneisen parameter of 0.52, both at 300 K. Along an axis the two sets' coefficients differ by up to 0.2 × 10⁻⁶/K. Both sets were chosen by the learned potentials PET-OMAD and PET-MAD, which give 8.5 and −2.0 × 10⁻⁶/K for the mean coefficient at 300 K, on structures that the potentials relaxed and DFT didn't.", "In the coarser set of wavevectors, the Grüneisen parameters of the groups of modes differ by up to 0.12, and their mean frequencies by up to 1%.", "Modes with a negative Grüneisen parameter, which stiffen as the crystal swells, take 5.4 × 10⁻⁶/K from the mean coefficient, which is 54% of what the rest adds. In the coarser set that share is 52%. They lie at 35 cm⁻¹ on average, with 58% of their kinetic energy on Cd.", "In DFT the crystal has no imaginary mode at the wavevectors that were calculated for these numbers, near the volume that zero-point motion gives it. It is stable throughout the zone in the learned potentials PET-OMAD, PET-MAD and PET-OMat, on structures that the potentials relaxed and DFT didn't.", "A separate calculation of its harmonic spectrum, by frozen waves, found no imaginary mode at its own wavevectors."]}, "run_times": {"this_property": ["The learned potential PET-OMAD, relaxation, and quasi-harmonic phonons in supercells (4-atom unit cell): 64 s on 4 vCPUs (AMD EPYC).", "The learned potential PET-MAD, relaxation, and quasi-harmonic phonons in supercells (4-atom unit cell): 86 s on 4 vCPUs (AMD EPYC).", "The learned potential PET-OMat, relaxation, and quasi-harmonic phonons in supercells (4-atom unit cell): 69 s on 4 vCPUs (AMD EPYC).", "r²SCAN+rVV10 single point, 36 runs: from 10 s (4 atoms, 196 k-points) to 54 s (8 atoms, 84 k-points) on 4 vCPUs (Intel Xeon), summing to 21 min.", "r²SCAN+rVV10 single point, 308 runs: from 9 s (8 atoms, 96 k-points) to 2.3 min (24 atoms, 36 k-points) on 16 vCPUs, summing to 5.1 h.", "Together these used 83 vCPU-hours."]}}